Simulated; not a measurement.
{"formula": "PbS3O10", "space_group": "Pbcn", "property": "effective masses", "method": {"name": "r²SCAN without spin–orbit coupling or phonons, as the bare bands' conductivity masses, averaged over each edge's carriers at 300 K", "program": "The DFT code and BoltzTraP2 26.3.1"}, "notes": ["A carrier's mass is the harmonic mean over directions.", "The distance to the next band is the least at one k-point, among the states within 0.1 eV of the edge.", "Spin–orbit coupling on its heavy atoms can change the masses markedly.", "Coordinates of k are in the reciprocal axes of the conventional cell.", "The remaining notes are on the crystal's structure and ground state.", "The gap in r²SCAN is typically 20 to 30% too narrow, by our tests.", "With spin–orbit coupling a gap in r²SCAN is usually too narrow, so it needn't be nearer the real one than the gap without."], "caution": "Some of these results are doubtful; see the notes after them.", "structure": {"cell": {"a": 11.059, "b": 8.636, "c": 8.049}, "sites": [["Pb", "4c", 0, 0.211, 0.25], ["S", "4c", 0, 0.7857, 0.25], ["S", "8d", 0.1745, 0.4302, 0.597], ["O", "8d", 0.0071, 0.13, 0.9022], ["O", "8d", 0.1037, 0.4292, 0.0992], ["O", "8d", 0.1122, 0.3236, 0.755], ["O", "8d", 0.1608, 0.3368, 0.45], ["O", "8d", 0.2052, 0.0569, 0.1623]], "relaxed_in": "r²SCAN", "starting_structure": "a calculated one from the Materials Project"}, "values": {"electron_mass_mₑ": 1.2, "electron_masses_by_direction_mₑ": {"along c": 0.81, "along b": 1.1, "along a": 2.4}, "electron_density_of_states_mass_mₑ": 3.0, "effective_density_of_conduction_states_at_300_K_per_cm3": 1.3e+20, "conduction_bottom_at": "near k = (0.32, 0.5, 0.48)", "distance_to_the_next_conduction_band_eV": 0.0, "hole_mass_mₑ": 18, "hole_masses_by_direction_mₑ": {"along c": 11, "along b": 27, "along a": 30}, "hole_density_of_states_mass_mₑ": 17, "effective_density_of_valence_states_at_300_K_per_cm3": 1.8e+21, "valence_top_at": "zone-boundary point k = (0.5, 0.5, 0)", "distance_to_the_next_valence_band_eV": 0.0}, "ground_state": {"method": "r²SCAN", "program": "dft", "energy_above_hull_meV_per_atom": 0, "magnetic_order": "none"}, "notes_on_the_results": {"notes": ["Two bands meet at the valence top, to within 5 meV.", "HSE06 puts the valence top at zone-boundary point k = (0, 0.5, 0), so the holes' masses may differ from these.", "The remaining notes are on the crystal's structure and ground state.", "The ground state's band edges weren't searched for again with spin–orbit coupling, so its gap with that may be too wide."], "on_the_method": {"known_error": "We have no test on bands as narrow as its holes', whose masses depend strongly on the functional, and whose real carriers often hop as small polarons."}}, "run_times": {"this_property": ["r²SCAN single point with band energies, 7 runs (56 atoms, 18 k-points): from 9 s (bands at 1 k-point) to 2.0 min (bands at 320 k-points) on 16 vCPUs, summing to 7.9 min.", "BoltzTraP2, band interpolation and Boltzmann transport (56 atoms, 12 bands, 551 irreducible k-points): 6 s on 4 vCPUs (AMD EPYC).", "Together these used 2.1 vCPU-hours."]}}